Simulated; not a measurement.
{"film": "amorphous In–Zn oxide (In:Zn = 1:5)", "defect": "an oxygen vacancy", "method": "Plane-wave PAW DFT in VASP 6.6.1, with the potentials In_d, Ga_d_GW, Zn, O and H, at 450 eV, in a periodic amorphous cell of about 72 metal atoms, made self-consistent at the one k-point (¼, ¼, ¼). Each run begins with a rough one in PBEsol, which in a charged cell gives a BRMIX warning, as it starts from neutral atoms. Every run is a single point at a structure that r²SCAN relaxed in our DFT code, in a cell that a learned potential had quenched. A defect's structure is a minimum from a search about one site. It needn't be the lowest there, nor its charge the stable one. The cell has one defect for about 100 O, and a uniform background cancels any charge. Its O are matched to the perfect film's by the least movement, which also names any vacant site, and a distance from the defect is from the nearest of that site and its H. The O K edge is the absorption of X-rays by one O's 1s electron, in the dipole approximation, as the mean of three polarisations. The cell is made self-consistent, without spin, with a whole 1s electron or half of one taken from that O and from the cell, in the meta-GGA r²SCAN or LAK. With that density held, the empty levels are found at four special k-points. A line's energy is its level, plus the cost in total energy of the whole hole in the same functional, plus one constant for each method, which puts crystalline ZnO's highest peak at 537.6 eV, the median of seven published spectra, which span 1.1 eV. Lines are Gaussians, 1 eV wide at half height, and there are no vibrations or excitations of a second electron. Everything is for 528 to 548 eV. The edge is where the cross-section first reaches 0.25 Mb, the mean energy is weighted by it, and a peak is a maximum that stands out by 3% of the highest. An initial-state shift is the depth of r²SCAN's 1s level with no hole, less the mean in the perfect cell. For that, the levels of the half of the atoms that lie furthest from the defect are aligned with the perfect cell's. The O is the hydroxyl's, or at a vacancy the one within 4 Å whose level the vacancy changes most, up or down. It's compared with the O at the same site of the perfect film. A film's spectrum would be the mean over all its O. In, Ga and Zn count as bonded to O within 2.65, 2.35 and 2.5 Å, and to H within 2.45, 2.2 and 2.25, and H to O within 1.3.", "film's_making": "The film is modelled by 6 cubic, periodic and stoichiometric cells of 150 atoms, with no surface and no hydrogen of their own. A learned potential cooled each from a melt, at 30 K/ps from 1,900 to 700 K, at no pressure. Most compositions were cooled more slowly, but those like this one then tend to crystallise. 2 more of this film's cells were dropped for beginning to crystallise. r²SCAN relaxed the cells to zero pressure, though a cube keeps a shear stress of about 1 GPa, and aged them: it put a vacancy (neutral, and +2) or a proton at each O, or a hydride beside each metal atom, relaxed, undid that and relaxed again, and kept any form that was over 0.04 eV lower with no O–O or metal–metal bond. A wider search can still find lower ones. A sputtered or ALD film isn't made so, and its structure may differ.", "known_errors": "At three sites in r²SCAN with a whole hole, a 3×3×3 mesh in place of the four k-points changed the cross-section by 1% on average, and moved the edge and peaks by at most 0.1 eV, though a faint peak can come or go. No larger cell was tried, and no second code has repeated a spectrum.", "lab_check": "Six measured peaks of crystalline β-Ga₂O₃, In₂O₃ and Mg(OH)₂ were compared with our nearest ones. On the scale that we had fixed beforehand, from the highest peaks of ZnO and MgO, r²SCAN's with a whole hole were 1.0 eV off on average, or 30% of the peaks' spacing, which misses our bar of 15%. That matched different peaks of MgO, so after seeing the spectra we set the scale here on ZnO alone. On it the miss is 0.5 eV (15%) with a whole hole in either functional, which is no fresh test. Half a hole does as well on the oxides, but gives no separate first peak in the hydroxide. The heights weren't checked, and we found no measured spectrum of a film like these or of a defect.", "series": "O K edges: oxygen vacancies in amorphous In–Zn oxide (In:Zn = 1:5)", "cell": {"name": "cell 6, site 72", "atoms_with_no_defect": "In12 Zn60 O78", "side_Å": 12.22, "film's_density_g/cm³": 5.92}, "charge": "0", "metals_about_the_vacant_site_in_the_perfect_film": "In2Zn2", "atoms_within_4_Å_of_the_defect_or_described_below,_by_their_numbers_in_this_cell,_xyz_in_Å": "the vacant site: 0.00 0.00 0.00; In 2: 1.30 -0.64 0.40; Zn 21: -1.86 0.26 0.63; In 8: -0.85 -1.07 -2.06; Zn 30: 0.78 2.26 0.70; O 139: 0.60 -2.30 -1.11; O 91: -1.39 2.18 0.81; O 127: -2.07 -1.84 -0.45; O 109: 0.36 2.59 -1.25; O 144: -1.87 0.77 -2.14; O 94: -1.51 0.05 2.61; O 85: 1.09 -0.33 -2.93; O 108: 1.63 -1.10 2.62; Zn 15: -0.31 -1.40 3.01; O 78: 3.19 -0.93 -0.54; Zn 31: -1.64 2.74 -1.12; Zn 62: 0.28 -3.41 0.49; In 5: 1.49 1.67 -2.67; O 137: 2.72 2.08 0.99; Zn 52: -0.69 1.79 3.16; O 123: -3.80 0.33 0.29; O 113: -0.60 -3.16 2.15", "about_this_form": ["In r²SCAN this form's highest filled level lies 0.3 to 0.7 eV under the conduction edge. ", "The perfect film here is a lower form of the cell, to which the search for this defect led.", "The film doesn't go back once this defect is undone, so its changes include a lasting rearrangement."], "O": "atom 113", "is": "the most changed O within 4 Å", "neighbours_(and_how_many_O_each_metal_has)": "Zn at 1.89 Å (4 O), Zn at 1.95 Å (4 O), Zn at 1.97 Å (4 O), Zn at 2.07 Å (4 O)", "from_the_defect_Å": 3.86, "in_the_perfect_film": "Zn at 1.86 Å (4 O), Zn at 1.90 Å (4 O), Zn at 1.91 Å (5 O)", "moved_from_there_Å": 0.65, "initial-state_shift_in_r²SCAN_eV": -0.15, "of_which_the_change_from_the_perfect_film_eV": 0.67, "absorption_in_the_perfect_film": {"cross-section_in_Mb_at_every_0.5_eV_from_528_eV": {"r²SCAN, whole hole": "0.00 0.00 0.00 0.00 0.02 0.06 0.13 0.24 0.33 0.43 0.58 0.73 0.88 0.89 0.81 0.71 0.69 0.76 0.72 0.70 0.71 0.67 0.63 0.62 0.58 0.52 0.49 0.49 0.47 0.41 0.39 0.41 0.41 0.38 0.36 0.36 0.37 0.41 0.43 0.41 0.39", "r²SCAN, half a hole": "0.00 0.00 0.01 0.03 0.06 0.12 0.20 0.26 0.32 0.43 0.55 0.77 0.93 0.90 0.78 0.72 0.81 0.83 0.79 0.82 0.83 0.81 0.80 0.80 0.77 0.69 0.65 0.63 0.54 0.49 0.48 0.49 0.48 0.45 0.44 0.41 0.45 0.48 0.47 0.46 0.44", "LAK, whole hole": "0.00 0.00 0.00 0.00 0.02 0.06 0.14 0.25 0.33 0.46 0.62 0.76 0.88 0.86 0.78 0.68 0.66 0.72 0.67 0.66 0.68 0.65 0.62 0.60 0.55 0.51 0.47 0.47 0.46 0.40 0.38 0.40 0.39 0.36 0.34 0.35 0.36 0.40 0.42 0.40 0.39"}, "peaks_in_eV_(and_Mb)": {"r²SCAN, whole hole": "534.2 (0.91), 536.6 (0.76), 546.8 (0.43)", "r²SCAN, half a hole": "534.1 (0.94), 536.3 (0.84), 537.8 (0.83), 546.5 (0.48)", "LAK, whole hole": "534.1 (0.89), 536.5 (0.72), 537.9 (0.68), 546.9 (0.43)"}, "edge_eV": {"r²SCAN, whole hole": 531.55, "r²SCAN, half a hole": 531.4, "LAK, whole hole": 531.51}, "mean_energy_eV": {"r²SCAN, whole hole": 538.76, "r²SCAN, half a hole": 538.91, "LAK, whole hole": 538.69}}, "absorption_with_the_defect": {"cross-section_in_Mb_at_every_0.5_eV_from_528_eV": {"r²SCAN, whole hole": "0.00 0.00 0.00 0.00 0.00 0.01 0.04 0.11 0.24 0.40 0.50 0.57 0.68 0.82 0.92 0.98 0.99 0.94 0.90 0.90 0.92 0.87 0.76 0.64 0.51 0.43 0.42 0.46 0.49 0.44 0.37 0.35 0.32 0.28 0.28 0.30 0.33 0.36 0.35 0.34 0.38", "r²SCAN, half a hole": "0.00 0.00 0.00 0.00 0.02 0.05 0.10 0.19 0.31 0.40 0.46 0.52 0.63 0.77 0.88 0.97 1.01 1.06 1.07 1.07 1.10 1.09 1.01 0.84 0.66 0.58 0.60 0.65 0.62 0.53 0.48 0.42 0.35 0.34 0.35 0.38 0.41 0.39 0.37 0.40 0.44", "LAK, whole hole": "0.00 0.00 0.00 0.00 0.00 0.02 0.05 0.12 0.26 0.42 0.51 0.58 0.68 0.81 0.90 0.96 0.97 0.91 0.86 0.86 0.88 0.84 0.73 0.61 0.49 0.41 0.40 0.44 0.47 0.42 0.36 0.33 0.30 0.27 0.27 0.29 0.32 0.35 0.34 0.33 0.38"}, "peaks_in_eV_(and_Mb)": {"r²SCAN, whole hole": "535.8 (1.00), 541.9 (0.49)", "r²SCAN, half a hole": "538.1 (1.10), 541.5 (0.66), 546.0 (0.41)", "LAK, whole hole": "535.8 (0.97), 541.9 (0.47)"}, "edge_eV": {"r²SCAN, whole hole": 532.03, "r²SCAN, half a hole": 531.75, "LAK, whole hole": 531.96}, "mean_energy_eV": {"r²SCAN, whole hole": 538.63, "r²SCAN, half a hole": 538.86, "LAK, whole hole": 538.56}}, "change_from_the_perfect_film_eV": {"edge": {"r²SCAN, whole hole": 0.48, "r²SCAN, half a hole": 0.35, "LAK, whole hole": 0.45}, "mean energy": {"r²SCAN, whole hole": -0.13, "r²SCAN, half a hole": -0.05, "LAK, whole hole": -0.13}}, "run_times": ["r²SCAN ground state, with core levels and field gradients, in VASP, 2 runs (149 to 150 atoms): 334 to 444 s each on 16 vCPUs (AMD EPYC, Intel Xeon).", "r²SCAN single point with a core hole, and its absorption at that density, in VASP, 2 runs (149 to 150 atoms): 799 to 1,572 s each on 16 vCPUs (AMD EPYC).", "r²SCAN single point with half a core hole, and its absorption at that density, in VASP, 2 runs (149 to 150 atoms): 969 to 1,121 s each on 16 vCPUs (AMD EPYC, Intel Xeon).", "LAK single point with a core hole, and its absorption at that density, in VASP, 2 runs (149 to 150 atoms): 956 to 1,012 s each on 16 vCPUs (AMD EPYC).", "LAK ground state, with core levels and field gradients, in VASP, 2 runs (149 to 150 atoms): 342 to 532 s each on 16 vCPUs (AMD EPYC)."]}